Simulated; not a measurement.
{"formula": "Mn5C2", "space_group": "C2/c", "property": "phonon spectrum", "method": {"name": "harmonic phonons by finite displacements in r²SCAN", "program": "The DFT code for the forces and phonopy 4.13 for the interpolation, with our own scripts for the force constants and sums", "known_error": "In our tests on crystals that r²SCAN makes magnetic metals, the highest optical frequency at Γ, without any longitudinal shift, was typically 4% from the measured one and at worst 19% (12 crystals), but it gave a stable ferromagnet (hcp Co) a large imaginary mode in two programs."}, "notes": ["The force constants are from frozen waves at 6 distinct wavevectors, on a superlattice that is at least 9 Å across.", "The electrons are smeared by 0.15 eV, which weakens any anomaly that comes from the Fermi surface.", "On a superlattice under 10 Å across the displacements may be off by 5% or more, since it has few of the long waves on which they rest.", "The sums over the modes are given whether or not the crystal survives to each temperature, and leave out anharmonicity, thermal expansion, the electrons' part and the spins' part.", "The forces are those of its calculated ferrimagnetic order at 0 K.", "The k-points can move a metal's low modes far: in our tests a denser mesh raised one by half in one metal, and made a large imaginary one real in another.", "An instability that the Fermi surface causes between the calculated wavevectors could be missed, as could a weak one to a uniform strain.", "The Debye temperature is that of a Debye spectrum with the same mean frequency, and can lie far from the usual one, which rests on the sound waves.", "The dispersion's lines are in the reciprocal axes of the conventional cell, and run from Γ up to the wave that doubles the primitive cell. A point with * is interpolated, which is least sure for the lowest branches, and can make a real mode imaginary. On a superlattice under 10 Å across, a low mode with * can be off by half or more, as one was in our test of HfVGe.", "Wavevectors q are in the reciprocal axes of the conventional cell.", "The remaining notes are on the crystal's structure and ground state.", "r²SCAN can give a metal moments that are too large, or that the real one lacks, and can choose the wrong order.", "r²SCAN's large moments on Mn made several metals' volumes over 5% too large in our tests."], "caution": "The crystal's structure or ground state is in some doubt; see the notes after the results.", "structure": {"cell": {"a": 11.878, "b": 4.714, "c": 5.213, "beta": 97.23}, "sites": [["Mn", "4e", 0, 0.0834, 0.25], ["Mn", "8f", 0.1017, 0.4117, 0.9188], ["Mn", "8f", 0.2082, 0.0835, 0.3123], ["C", "8f", 0.104, 0.186, 0.5817]], "relaxed_in": "r²SCAN", "starting_structure": "a measured one from the Crystallography Open Database"}, "values": {"has_imaginary_modes": false, "highest_frequency_cm-1": 611, "optical_frequencies_at_gamma_cm-1": [137, 143, 162, 162, 166, 168, 170, 182, 184, 196, 209, 211, 222, 224, 233, 236, 237, 237, 239, 253, 254, 256, 271, 302, 305, 319, 325, 355, 361, 403, 417, 468, 496, 498, 499, 580, 586, 600, 611], "frequencies_at_zone_boundary_cm-1": {"q = (1, 0, 0)": [56, 83, 106, 108, 117, 136, 147, 156, 158, 169, 185, 192, 207, 214, 215, 219, 223, 230, 234, 236, 241, 244, 252, 264, 264, 269, 292, 313, 314, 331, 348, 377, 398, 416, 474, 486, 495, 503, 580, 582, 600, 606], "q = (1/2, 1/2, 0)": [92, 119, 136, 142, 148, 149, 165, 166, 176, 179, 188, 190, 197, 198, 203, 211, 211, 221, 228, 230, 234, 240, 241, 259, 263, 274, 279, 289, 321, 328, 349, 370, 404, 415, 489, 494, 505, 510, 589, 594, 599, 604], "q = (1/2, 1/2, 1/2)": [112, 130, 136, 137, 146, 150, 154, 168, 177, 181, 187, 188, 194, 196, 200, 201, 212, 215, 218, 230, 234, 242, 247, 252, 258, 276, 280, 283, 331, 340, 369, 381, 382, 387, 492, 494, 501, 502, 593, 594, 597, 598], "q = (0, 0, 1/2)": [113, 113, 118, 118, 153, 153, 166, 166, 172, 172, 183, 183, 197, 197, 206, 206, 210, 210, 225, 225, 231, 231, 255, 255, 263, 263, 283, 283, 336, 336, 375, 375, 381, 381, 490, 490, 498, 498, 594, 594, 595, 595], "q = (1, 0, 1/2)": [114, 114, 121, 121, 139, 139, 149, 149, 160, 160, 188, 188, 207, 207, 211, 211, 219, 219, 223, 223, 241, 241, 261, 261, 265, 265, 283, 283, 331, 331, 375, 375, 383, 383, 488, 488, 498, 498, 591, 591, 598, 598]}, "dispersion_cm-1": {"(ζ, 0, 0)": {"ζ = 0": [0, 0, 0, 137, 143, 162, 163, 166, 168, 170, 182, 184, 196, 209, 211, 222, 224, 233, 236, 237, 237, 239, 253, 254, 256, 271, 302, 305, 319, 325, 355, 361, 403, 417, 468, 496, 498, 499, 580, 586, 600, 611], "ζ = 1/2*": [29, 57, 82, 115, 135, 141, 151, 154, 171, 178, 179, 199, 201, 210, 212, 217, 228, 234, 234, 238, 238, 247, 250, 252, 260, 270, 298, 308, 316, 329, 353, 369, 400, 417, 470, 492, 496, 502, 579, 584, 600, 609], "ζ = 1": [56, 83, 106, 108, 117, 136, 147, 156, 158, 169, 185, 192, 207, 214, 215, 219, 223, 230, 234, 236, 241, 244, 252, 264, 264, 269, 292, 313, 314, 331, 348, 377, 398, 416, 474, 486, 495, 503, 580, 582, 600, 606]}, "(0, ζ, 0)": {"ζ = 0": [0, 0, 0, 137, 143, 162, 163, 166, 168, 170, 182, 184, 196, 209, 211, 222, 224, 233, 236, 237, 237, 239, 253, 254, 256, 271, 302, 305, 319, 325, 355, 361, 403, 417, 468, 496, 498, 499, 580, 586, 600, 611], "ζ = 1/2*": [69, 130, 143, 144, 149, 160, 164, 165, 176, 179, 181, 193, 197, 198, 203, 211, 211, 216, 221, 223, 232, 238, 252, 261, 261, 275, 287, 287, 314, 334, 347, 370, 403, 416, 488, 495, 505, 510, 588, 595, 599, 604], "ζ = 1": [56, 83, 106, 108, 117, 136, 147, 156, 158, 169, 185, 192, 207, 214, 215, 219, 223, 230, 234, 236, 241, 244, 252, 264, 264, 269, 292, 313, 314, 331, 348, 377, 398, 416, 474, 486, 495, 503, 580, 582, 600, 606]}, "(0, 0, ζ)": {"ζ = 0": [0, 0, 0, 137, 143, 162, 163, 166, 168, 170, 182, 184, 196, 209, 211, 222, 224, 233, 236, 237, 237, 239, 253, 254, 256, 271, 302, 305, 319, 325, 355, 361, 403, 417, 468, 496, 498, 499, 580, 586, 600, 611], "ζ = 1/4*": [63, 64, 101, 141, 142, 152, 162, 163, 172, 173, 177, 185, 194, 202, 209, 209, 220, 226, 227, 233, 239, 244, 248, 252, 253, 276, 287, 303, 319, 333, 357, 367, 396, 405, 476, 497, 497, 499, 583, 589, 599, 606], "ζ = 1/2": [113, 113, 118, 118, 153, 153, 166, 166, 172, 172, 183, 183, 197, 197, 206, 206, 210, 210, 225, 225, 231, 231, 255, 255, 263, 263, 283, 283, 336, 336, 375, 375, 381, 381, 490, 490, 498, 498, 594, 594, 595, 595]}}, "density_of_states": {"bin_width_cm-1": 40, "percent_of_modes": [0, 1, 4, 11, 15, 19, 12, 5, 5, 6, 2, 1, 9, 0, 7, 2]}, "mean_frequency_cm-1": 289, "mean_frequency_by_element_cm-1": {"Mn": 221, "C": 457}, "debye_temperature_of_the_mean_frequency_K": 554, "widest_gap_cm-1": 68, "branch_groups": [{"branches": 30, "range_cm-1": [0, 340], "kinetic_energy_percent": {"Mn": 94}}, {"branches": 4, "range_cm-1": [346, 417], "kinetic_energy_percent": {"C": 70, "Mn": 30}}, {"branches": 4, "range_cm-1": [468, 511], "kinetic_energy_percent": {"C": 89, "Mn": 11}}, {"branches": 4, "range_cm-1": [579, 611], "kinetic_energy_percent": {"C": 93}}], "zero_point_energy_meV_per_atom": 53.7, "vibrational_free_energy_meV_per_atom": {"50 K": 54, "100 K": 52, "200 K": 42, "298 K": 23, "600 K": -73, "1000 K": -257}, "vibrational_entropy_J_per_K_mol_atoms": {"50 K": 0.9, "100 K": 4.9, "200 K": 14.3, "298 K": 22.1, "600 K": 37.8, "1000 K": 50.2}, "isochoric_heat_capacity_J_per_K_mol_atoms": {"50 K": 2.6, "100 K": 9.5, "200 K": 17.5, "298 K": 20.9, "600 K": 23.8, "1000 K": 24.5}, "isochoric_specific_heat_at_298_K_J_per_g_K": 0.489, "mean_on_site_force_constant_N_per_m": {"Mn": 181, "C": 160}, "rms_displacement_along_one_axis_at_298_K_Å": {"Mn": 0.069, "C": 0.082}, "rms_displacement_along_one_axis_at_0_K_Å": {"Mn": 0.04, "C": 0.06}, "rms_displacement_by_axis_at_298_K_Å": {"Mn": {"a": 0.072, "b": 0.069, "c": 0.064}, "C": {"a": 0.099, "b": 0.077, "c": 0.065}}}, "ground_state": {"method": "r²SCAN", "program": "dft", "energy_above_hull_meV_per_atom": 79, "magnetic_order": "ferrimagnetic"}, "notes_on_the_results": {"notes": ["The zone's boundary is listed only where a wave doubles the cell. The softest mode there has 90% of its kinetic energy on Mn and 10% on C, and moves the atoms mostly along b. Mn moves furthest.", "The remaining notes are on the crystal's structure and ground state.", "Its volume ends 7% larger than in the measured structure from which it began, which is beyond the usual error."]}, "run_times": {"this_property": ["r²SCAN single point, 98 runs (spin-polarised): from 17 s (14 atoms, 288 k-points) to 3.6 min (28 atoms, 144 k-points) on 16 vCPUs (AMD EPYC), summing to 2.3 h.", "phonopy, phonon spectrum and thermal properties from given force constants (14 atoms): 2 s on 4 vCPUs (AMD EPYC).", "phonopy, phonon density of states from given force constants (14 atoms): 1 s on 4 vCPUs (AMD EPYC).", "phonopy, phonon dispersion from given force constants (14 atoms): 1 s on 4 vCPUs (AMD EPYC).", "Together these used 38 vCPU-hours."]}}